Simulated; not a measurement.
{"formula": "PbCuOsO5", "space_group": "C2/c", "property": "electric field gradients and quadrupole couplings", "method": {"name": "r²SCAN+U (U = 3 eV on Cu)", "program": "dft", "known_error": "These runs use the DFT code's usual PAW data, as the ground state did."}, "notes": ["The gradients are for atoms at rest. Vzz is the tensor's principal value of largest size. A coupling is the size of eQVzz/h, for the isotope's tabulated quadrupole moment Q (Stone, IAEA, INDC(NDS)-0833, 2021). A site's number counts its element's sites in the structure's order.", "Spin–orbit coupling is left out, which can move the gradients at and beside Pb and Os. In our tests it moved some heavy elements' by next to nothing, and Bi's in Bi₂Se₃ by over half.", "We haven't compared a gradient at Pb and Os with measurement, so the known error doesn't cover it.", "The gradients are those of the magnetic state, whose order, uneven filling of the orbitals or slight distortion can give a site a gradient or an asymmetry that the structure's symmetry forbids. Where it makes a site's atoms differ, the largest is given. An NQR line leaves out the hyperfine field of that order, which would split it.", "The gradient at Os depends on how its open d shell is filled, which spin–orbit coupling, left out here, can change. In our tests on four salts of Fe with nearly degenerate d orbitals, the splittings were mostly 1.6 to 3 times too large.", "The remaining notes are on the crystal's structure and ground state.", "r²SCAN+U can choose the wrong magnetic order, or give one to a crystal that really has none."], "caution": "Some of these results are doubtful; see the notes after them.", "structure": {"cell": {"a": 6.944, "b": 9.46, "c": 7.398, "beta": 116.64}, "sites": [["Pb", "4e", 0, 0.3163, 0.25], ["Cu", "4e", 0, 0.6929, 0.25], ["Os", "4a", 0, 0, 0], ["O", "4e", 0, 0.0607, 0.25], ["O", "8f", 0.0918, 0.1922, 0.5864], ["O", "8f", 0.2185, 0.45, 0.9022]], "relaxed_in": "r²SCAN+U (U = 3 eV on Cu)", "starting_structure": "a calculated one from the Alexandria database"}, "values": {"sites": {"Pb": {"Vzz_1e21_V_per_m2": 20.2, "asymmetry": 0.17}, "Cu": {"Vzz_1e21_V_per_m2": -3.46, "asymmetry": 0.48, "isotope": "63Cu", "quadrupole_coupling_size_MHz": 18.4, "highest_NQR_line_MHz": 9.54}, "Os": {"Vzz_1e21_V_per_m2": 18.3, "asymmetry": 0.62, "Vzz_axis": "at 87° to its shortest bond (to O)", "isotope": "189Os", "quadrupole_coupling_size_MHz": 381, "highest_NQR_line_MHz": 203}, "O1": {"Vzz_1e21_V_per_m2": 8.65, "asymmetry": 0.63, "isotope": "17O", "quadrupole_coupling_size_MHz": 5.36, "highest_NQR_line_MHz": 1.51}, "O2": {"Vzz_1e21_V_per_m2": 3.59, "asymmetry": 0.58, "isotope": "17O", "quadrupole_coupling_size_MHz": 2.22, "highest_NQR_line_MHz": 0.63}, "O3": {"Vzz_1e21_V_per_m2": -1.85, "asymmetry": 0.4, "isotope": "17O", "quadrupole_coupling_size_MHz": 1.14, "highest_NQR_line_MHz": 0.333}}}, "ground_state": {"method": "r²SCAN+U", "program": "dft", "energy_above_hull_meV_per_atom": 49, "magnetic_order": "antiferromagnetic", "kind_of_order_is_decided_in_this_method": false}, "notes_on_the_results": {"notes": ["By Löwdin's projections in the DFT code, Os's d orbitals hold 5.60 electrons, and dxy + dx²−y² − (dxz + dyz)/2 − dz² is −0.15, with z along the axis of Vzz. These counts move charge from anions to cations, so they compare only between sites with like neighbours, and to about 0.03 electron. A positive imbalance makes Vzz more positive, but uneven p orbitals, which aren't counted, often outweigh it.", "At Pb, Cu, O1, O2 and O3, a coarser mesh of k-points may change the gradient by up to a quarter, or by 0.04 × 10²¹ V/m² where it is small.", "The remaining notes are on the crystal's structure and ground state.", "The crystal comes out as a metal with its U, which suits insulators: a U favours moments, and an order of charges or orbitals that would open a gap can be missed.", "Spin–orbit coupling takes the ground state's density of states at the Fermi level from 0.06 to 0.10 per eV per atom."]}, "run_times": {"this_property": ["r²SCAN+U single point with electric field gradients (32 atoms, 240 k-points, spin-polarised): 2.3 min on 16 vCPUs (Intel Xeon).", "r²SCAN+U single point with electric field gradients on a coarser k-mesh as a check (32 atoms, 144 k-points, spin-polarised): 1.8 min on 16 vCPUs (Intel Xeon).", "r²SCAN+U single point (32 atoms, 240 k-points, spin-polarised): 3.0 min on 16 vCPUs (Intel Xeon).", "Together these used 1.9 vCPU-hours."]}}